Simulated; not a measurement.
{"material": "amorphous SiO₂/largely crystalline HfO₂ with an oxide layer of Ac", "family": "dipole layers between amorphous silica and largely crystalline hafnia", "design": {"dopant": "Ac", "codopant": null, "share": 50}, "added_cations_1e14_per_cm2": {"Ac": 7.26}, "method": "Learned potentials made this structure. NEP89 quenched the two films, and PET-MAD relaxed them, and then, with every mass set to 25 u, melted the middle of the stack at 5000 K, held it at 3200 K for 4.5 ps, cooled it to 1400 K in 9 ps and then to 100 K, and relaxed it. r²SCAN at 500 eV (PAW, Γ point, dipole correction) then relaxed it for up to 12 steps, towards 0.12 eV/Å. Atoms tagged 0 stayed where the potentials put them, and those tagged 2 moved as one body. The undoped stacks' and crystalline oxides' values were calculated beforehand in the DFT code, with the same PAW files. A threshold shift is the vacuum step of a blank, which is the same stack with a layer of HfO₂, less this stack's.", "check_against_measurements": "This method missed its check: for six elements, differences between mean shifts were 0.32 V off, where 0.25 was allowed and predicting no change gives 0.44. That supports a large change's direction, and not its size. The other quantities are unchecked. No measured shift was compared for Ac.", "limits": "There is no silicon channel, gate metal or fixed charge, and the layer was put at the interface by hand. The potentials have no explicit long-range electrostatics. PET-MAD's energies favour large dipoles more than r²SCAN's do, so it probably exaggerates differences between layers. The slab's free faces can set its gap. The melt's height is fixed by an assumed volume for each oxide, which the added thickness mostly repeats.", "note": "This is one small glass. Its step scatters from glass to glass by 0.6 to 1.2 V, depending on the layer, so only the mean of many is a prediction. A state's shares are as the DFT code divides it among the atoms, and another division would give other shares.", "zero_of_the_shifts": "The blank only adds HfO₂ to HfO₂, which should shift nothing, yet its vacuum step lies 0.26 ± 0.05 V from that of the stack with no layer, for an unknown cause. So the zero of these shifts is unsure by about that much, and those from the blank were mostly more negative than the measured ones.", "threshold_shift_of_all_cells_V": {"mean": -0.705, "standard_error": 0.076, "cells": 128, "mean_from_the_stack_with_no_layer": -0.44}, "r2SCAN": {"vacuum_step_hafnia_less_silica_eV": -1.457, "slab_gap_eV": 3.861, "highest_filled_state_shares": {"O": 0.94, "Si": 0.0, "Hf": 0.02, "Ac": 0.04}, "lowest_empty_state_shares": {"O": 0.4, "Si": 0.0, "Hf": 0.6, "Ac": 0.0}, "threshold_shift_V": -0.102, "largest_force_left_eV_per_angstrom": 0.1, "dopants": {"Ac": {"effective_coordination_number": 5.52, "oxygen_bond_angstrom": 2.537, "share_of_its_oxygens_on_Si": 0.5, "share_of_its_oxygens_on_Hf": 0.47}}, "Si_O_Si_bridges": 42, "oxygens_on_one_Si": 12, "O_O_bonds": 0}, "structure_from_the_learned_potentials": {"cell_angstrom": [10.5, 10.5, 30.0], "elements": "O O Si O O O O Si Si O O Si O O O Si O O Si Si Si O O Si O O O Si O O Si Si O O O O O Si Si O O O Si Si O O Si O O Si O O O O O O O O O Si O Si Si O O O O Si Si O O Si O Hf O Hf O Hf Hf O O Hf Hf O O O O Hf O O O O O O O Hf O Hf O Hf O Hf O O Hf O O Hf O O O Hf O Hf O O O O O Hf O O O Hf O O O O Hf Hf O Hf Hf Hf O O O Hf O O O O O Hf O Ac Ac O Ac O O Ac O O O O O Ac Ac O Ac O O Ac", "tags": "01110100010100111001001000001100110001001010111011101010000110101111011111221112112122221122211211111212211122222222111112111212122112122221122211111111111111111111", "positions_angstrom": [[2.293, 9.936, 7.302], [7.747, 0.619, 10.377], [5.061, 6.799, 12.264], [7.627, 8.263, 14.759], [10.026, 10.475, 7.507], [2.432, 4.148, 13.78], [7.614, 9.796, 6.198], [3.198, 8.731, 6.707], [0.568, 2.601, 8.775], [4.495, 1.776, 12.509], [9.346, 1.275, 5.41], [3.908, 1.323, 11.056], [1.461, 1.271, 8.782], [9.196, 4.045, 5.541], [6.712, 3.349, 12.402], [6.444, 6.448, 9.855], [3.685, 6.302, 13.01], [6.15, 9.936, 8.354], [1.002, 10.329, 8.201], [7.315, 4.784, 11.936], [3.392, 6.002, 7.584], [3.493, 7.612, 7.86], [8.978, 5.066, 12.05], [0.441, 7.893, 5.907], [5.853, 1.203, 6.392], [0.282, 7.858, 7.549], [1.754, 5.787, 7.65], [6.083, 5.442, 6.849], [7.324, 7.686, 10.349], [5.091, 0.303, 10.549], [0.398, 6.431, 8.359], [9.341, 2.633, 6.331], [6.419, 5.934, 12.737], [3.725, 2.552, 10.047], [2.081, 8.043, 5.635], [0.166, 2.857, 7.233], [4.703, 9.292, 6.226], [3.04, 3.979, 9.744], [6.062, 10.117, 6.737], [10.09, 9.16, 5.326], [2.973, 4.753, 11.143], [6.029, 2.026, 8.853], [6.372, 7.847, 15.737], [9.2, 10.286, 6.102], [1.162, 9.436, 9.614], [1.47, 3.774, 9.376], [1.217, 9.978, 11.168], [9.614, 5.577, 7.763], [9.152, 2.174, 12.258], [5.95, 2.152, 13.231], [9.757, 2.315, 9.693], [6.267, 6.156, 8.292], [5.248, 8.336, 12.713], [4.55, 5.86, 6.382], [2.504, 0.565, 11.337], [10.116, 6.56, 5.395], [7.469, 5.895, 6.076], [5.995, 3.833, 6.853], [8.076, 2.392, 7.31], [6.317, 0.579, 9.512], [1.484, 9.097, 12.485], [9.087, 5.544, 6.187], [9.198, 1.379, 10.894], [3.85, 4.76, 8.553], [0.945, 5.793, 12.454], [6.559, 3.34, 17.106], [4.989, 6.613, 10.649], [2.513, 5.222, 12.61], [6.465, 2.39, 7.335], [7.032, 4.996, 10.371], [0.137, 6.398, 9.99], [10.107, 6.254, 11.557], [6.199, 7.078, 20.375], [8.358, 0.685, 20.552], [4.69, 0.587, 22.665], [8.182, 1.849, 24.244], [0.78, 5.048, 18.898], [1.421, 6.023, 20.521], [1.126, 4.83, 16.936], [6.428, 3.0, 24.672], [6.948, 7.888, 17.294], [1.228, 1.383, 17.03], [9.928, 4.434, 23.141], [9.958, 1.978, 20.893], [4.689, 5.836, 22.659], [9.935, 0.558, 24.618], [1.178, 0.592, 22.66], [4.684, 7.096, 24.241], [4.947, 4.835, 18.707], [2.641, 0.239, 16.351], [9.937, 8.249, 24.671], [8.185, 8.565, 22.857], [4.687, 8.563, 22.852], [8.056, 2.222, 19.306], [4.91, 9.458, 18.937], [4.683, 1.849, 24.244], [6.432, 4.525, 20.976], [4.568, 5.754, 20.434], [8.377, 3.478, 14.946], [6.344, 3.425, 19.088], [2.733, 5.954, 16.804], [1.179, 1.849, 24.242], [5.044, 8.777, 15.707], [1.179, 3.316, 22.851], [1.181, 7.1, 24.237], [6.58, 10.007, 20.951], [3.154, 6.953, 19.806], [9.909, 3.432, 19.385], [6.438, 0.558, 24.615], [4.682, 3.31, 22.849], [2.931, 5.807, 24.603], [9.935, 9.686, 23.144], [8.178, 5.842, 22.66], [2.93, 4.43, 23.138], [8.179, 3.315, 22.853], [1.173, 5.84, 22.657], [2.832, 10.301, 20.899], [5.154, 1.935, 19.668], [2.259, 8.268, 15.14], [10.03, 8.726, 18.816], [2.937, 4.668, 21.056], [2.932, 8.247, 24.669], [1.172, 2.23, 19.065], [4.717, 0.252, 20.454], [8.127, 4.753, 18.972], [6.432, 5.807, 24.617], [10.445, 5.485, 15.433], [6.432, 8.248, 24.674], [6.75, 8.592, 19.124], [6.438, 9.682, 23.146], [8.19, 0.591, 22.662], [1.05, 0.73, 20.442], [8.002, 5.92, 20.592], [6.43, 4.434, 23.143], [8.252, 10.012, 18.837], [9.93, 3.0, 24.671], [2.932, 0.557, 24.611], [8.184, 7.096, 24.245], [2.931, 2.998, 24.669], [9.955, 9.937, 20.897], [0.893, 10.286, 18.572], [1.184, 8.566, 22.847], [9.928, 5.808, 24.613], [2.935, 9.682, 23.144], [5.533, 2.604, 14.718], [2.915, 8.366, 17.481], [10.425, 3.251, 13.9], [0.021, 7.971, 17.084], [7.56, 9.03, 12.289], [9.871, 4.88, 20.979], [0.703, 7.745, 19.997], [3.555, 9.761, 14.046], [6.032, 6.232, 15.606], [10.19, 0.12, 11.26], [10.292, 1.218, 15.65], [9.939, 3.46, 17.357], [6.826, 0.802, 13.465], [4.387, 4.419, 15.839], [7.687, 1.527, 15.868], [8.539, 7.509, 19.548], [0.125, 7.876, 14.599], [2.088, 3.168, 16.43], [9.562, 7.584, 12.259], [8.151, 5.239, 16.523]]}, "structure_after_r2SCAN": {"cell_angstrom": [10.5, 10.5, 30.0], "elements": "O O Si O O O O Si Si O O Si O O O Si O O Si Si Si O O Si O O O Si O O Si Si O O O O O Si Si O O O Si Si O O Si O O Si O O O O O O O O O Si O Si Si O O O O Si Si O O Si O Hf O Hf O Hf Hf O O Hf Hf O O O O Hf O O O O O O O Hf O Hf O Hf O Hf O O Hf O O Hf O O O Hf O Hf O O O O O Hf O O O Hf O O O O Hf Hf O Hf Hf Hf O O O Hf O O O O O Hf O Ac Ac O Ac O O Ac O O O O O Ac Ac O Ac O O Ac", "tags": "01110100010100111001001000001100110001001010111011101010000110101111011111221112112122221122211211111212211122222222111112111212122112122221122211111111111111111111", "positions_angstrom": [[2.293, 9.936, 7.302], [7.742, 0.632, 10.349], [5.17, 6.782, 12.274], [7.72, 8.397, 14.708], [10.026, 10.475, 7.507], [2.472, 4.131, 13.684], [7.614, 9.796, 6.198], [3.198, 8.731, 6.707], [0.568, 2.601, 8.775], [4.458, 1.889, 12.398], [9.346, 1.275, 5.41], [3.891, 1.352, 10.975], [1.461, 1.271, 8.782], [9.196, 4.045, 5.541], [6.721, 3.365, 12.227], [6.504, 6.488, 9.838], [3.817, 6.221, 13.019], [6.15, 9.936, 8.354], [1.002, 10.329, 8.201], [7.425, 4.784, 11.872], [3.392, 6.002, 7.584], [3.493, 7.612, 7.86], [9.096, 5.038, 12.002], [0.441, 7.893, 5.907], [5.853, 1.203, 6.392], [0.282, 7.858, 7.549], [1.754, 5.787, 7.65], [6.083, 5.442, 6.849], [7.328, 7.782, 10.246], [5.064, 0.3, 10.518], [0.398, 6.431, 8.359], [9.341, 2.633, 6.331], [6.565, 5.946, 12.7], [3.711, 2.532, 9.917], [2.081, 8.043, 5.635], [0.166, 2.857, 7.233], [4.703, 9.292, 6.226], [3.037, 3.973, 9.716], [6.062, 10.117, 6.737], [10.09, 9.16, 5.326], [3.047, 4.752, 11.097], [6.029, 2.026, 8.853], [6.39, 8.101, 15.636], [9.2, 10.286, 6.102], [1.186, 9.416, 9.579], [1.458, 3.782, 9.38], [1.217, 10.003, 11.113], [9.614, 5.577, 7.763], [9.161, 2.152, 12.238], [5.931, 2.227, 13.113], [9.74, 2.334, 9.664], [6.267, 6.156, 8.292], [5.316, 8.323, 12.704], [4.55, 5.86, 6.382], [2.476, 0.626, 11.28], [10.116, 6.56, 5.395], [7.469, 5.895, 6.076], [5.995, 3.833, 6.853], [8.076, 2.392, 7.31], [6.312, 0.579, 9.51], [1.502, 9.136, 12.418], [9.087, 5.544, 6.187], [9.19, 1.394, 10.865], [3.85, 4.76, 8.553], [1.058, 5.869, 12.383], [6.526, 3.608, 16.928], [5.065, 6.573, 10.663], [2.588, 5.232, 12.554], [6.465, 2.39, 7.335], [7.194, 5.072, 10.311], [0.175, 6.41, 9.968], [10.178, 6.266, 11.539], [6.179, 7.394, 20.176], [8.352, 1.01, 20.344], [4.682, 0.972, 22.47], [8.174, 2.234, 24.049], [0.76, 5.347, 18.735], [1.413, 6.346, 20.315], [1.11, 5.095, 16.768], [6.42, 3.385, 24.478], [6.964, 8.083, 17.204], [1.221, 1.625, 16.881], [9.92, 4.819, 22.946], [9.947, 2.3, 20.694], [4.681, 6.222, 22.464], [9.927, 0.943, 24.423], [1.17, 0.977, 22.465], [4.676, 7.481, 24.046], [4.926, 5.138, 18.529], [2.631, 0.504, 16.203], [9.929, 8.634, 24.476], [8.177, 8.95, 22.662], [4.678, 8.948, 22.657], [8.033, 2.56, 19.146], [4.934, 9.803, 18.749], [4.674, 2.234, 24.049], [6.423, 4.856, 20.803], [4.564, 6.071, 20.22], [8.355, 3.65, 14.75], [6.34, 3.761, 18.878], [2.718, 6.174, 16.664], [1.171, 2.234, 24.047], [5.178, 9.171, 15.629], [1.171, 3.701, 22.656], [1.173, 7.485, 24.042], [6.574, 10.36, 20.779], [3.145, 7.26, 19.609], [9.891, 3.755, 19.189], [6.43, 0.943, 24.42], [4.674, 3.696, 22.654], [2.923, 6.192, 24.408], [9.926, 10.071, 22.949], [8.169, 6.227, 22.465], [2.922, 4.815, 22.943], [8.171, 3.7, 22.658], [1.165, 6.225, 22.462], [2.836, 10.648, 20.737], [5.146, 2.271, 19.485], [2.378, 8.462, 15.015], [10.034, 9.025, 18.653], [2.933, 5.007, 20.887], [2.924, 8.632, 24.474], [1.19, 2.55, 18.901], [4.716, 0.589, 20.247], [8.11, 5.107, 18.753], [6.424, 6.192, 24.422], [10.468, 5.713, 15.235], [6.424, 8.633, 24.479], [6.75, 8.912, 18.953], [6.429, 10.067, 22.951], [8.182, 0.976, 22.467], [1.048, 1.064, 20.253], [7.993, 6.241, 20.38], [6.422, 4.818, 22.948], [8.252, 10.345, 18.623], [9.921, 3.386, 24.476], [2.924, 0.942, 24.416], [8.175, 7.482, 24.05], [2.923, 3.383, 24.474], [9.945, 10.276, 20.733], [0.863, 10.597, 18.422], [1.176, 8.951, 22.652], [9.92, 6.193, 24.418], [2.927, 10.067, 22.949], [5.539, 2.737, 14.579], [2.927, 8.644, 17.32], [10.482, 3.356, 13.838], [0.089, 8.194, 16.998], [7.604, 9.087, 12.23], [9.849, 5.211, 20.808], [0.724, 8.082, 19.849], [3.667, 9.95, 13.892], [5.921, 6.536, 15.468], [10.184, 0.118, 11.164], [10.265, 1.406, 15.546], [9.914, 3.733, 17.191], [6.732, 0.839, 13.357], [4.339, 4.627, 15.641], [7.649, 1.723, 15.767], [8.541, 7.905, 19.509], [0.202, 8.095, 14.477], [2.021, 3.412, 16.27], [9.589, 7.585, 12.203], [8.128, 5.486, 16.212]]}, "run_times": ["melt and quench of 2 cells with the learned potential PET-MAD, 64 runs (164 atoms): 2,915 to 5,634 s each on 4 vCPUs (AMD EPYC, Intel Xeon).", "r²SCAN relaxation, 128 runs (164 atoms): 361 to 2,056 s each on 16 vCPUs (AMD EPYC, Intel Xeon).", "HSE06 single point, 4 runs (164 atoms): 862 to 1,192 s each on 16 vCPUs (AMD EPYC)."]}